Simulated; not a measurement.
{"film": "amorphous In–Ga–Zn oxide (In:Ga:Zn = 5:1:3)", "defect": "a proton", "series": "Protons in whole cells of amorphous In–Ga–Zn oxides, from film to film", "method": "Plane-wave PAW DFT in our DFT code, at the one k-point (¼, ¼, ¼) and at the film's own fixed lattice. r²SCAN found the structures, with the middle of a smooth cutoff at 330 eV in the searches and then at 540 eV. HSE06, DD-PBE0 and HISS are single points at those structures, at 510 eV. DD-PBE0 has 1/ε∞ = 0.255 of exact exchange, by the film's calculated ε∞, and HISS is a double range-separated hybrid. An even number of electrons was relaxed without spin, and then tested for a lower magnetic state in r²SCAN, but not in the hybrids. \"HSE06, relaxed\" has each structure converged again in HSE06. The search alone was at the k-point (½, ½, ½). A site is named by the metals about its O in the perfect film. The proton was relaxed from three starts on every O, and from more on the lower ones, with no anneal of the film. The hydride was relaxed in holes throughout the cell, and again about the lowest. A minimum or a hop wasn't kept if its atoms that move over 0.5 Å are 20 or more, and form a chain across the cell, and so join their own images. A glass can relax for good when it's disturbed. So at low or limiting minima the defect was undone and the film relaxed, and any gain of over 0.05 eV was added back there, and at each minimum that is nearer to that film than to the first. That test can miss a gain, so a low site may still owe some of its depth to one. It can also find a gain that a form hadn't taken, which puts that form too high. At −1, H was also searched throughout the cell as a hydroxyl beside two electrons that metals trap, mostly by drawing two metals together as the O between them made way. That search was at (¼, ¼, ¼), and passed over any form whose undoing left the glass itself lower. Each such form has its own correction for images. It had no hops, so how fast it arises is unknown. Hops between those minima were then tried in rounds, the likeliest to carry the flow first, by nudged elastic bands or from guessed saddles, and each saddle was converged and relaxed down both sides. It gets the lesser of their gains, and lies no lower than either. A converged elastic band also joins its own ends, at its top, and a low one that failed to was run longer, with twice the images. A band can step over a narrow saddle or a gain, or pass through a minimum or a hop that spans the cell, and so may join its ends too low. The search paired only minima whose O lie within 3.5 Å in the perfect film, and tried at most two hops between two O. But the film can shift two O together, so a last stage also allowed pairs whose O lie further apart, and any hop that was guessed to be low. It tried those that were likely to lower the way across, in up to six rounds. The long-range barrier is the top of the lowest way that was found from a site to its own periodic image, over the cell's lowest site, without the zero-point energy. The diffusivity D is that of one defect in equilibrium on the whole periodic network, as the mean of three axes. The search aims at the lowest way in any direction, so D is often that of one channel, which repeats from cell to cell. Rates are from harmonic transition-state theory with quantum modes and no thermal expansion, times Skodje and Truhlar's tunnelling factor for a parabolic barrier. A prefactor is one saddle's rate divided by exp(−barrier/kT), so it includes the zero-point energy, which the barrier leaves out. Every method's rate has r²SCAN's prefactor, in which any other mode within 15 cm⁻¹ of zero counts as 15. The modes are the whole cell's, at the search's settings. A site's share of the time includes its vibrations' free energy, and a rate from the lowest site counts only for that site's share. Only the sites and saddles that matter most were converged at 540 eV, and have their own hybrids and modes. The rest keep the search's energies, moved as those moved on average, though a hybrid can reorder them by a few tenths of an eV. A linear fit of ours, of the hybrids' energies to interatomic distances, then picked any further minima of charge +1 that a hybrid might put under the lowest, and up to three of those were converged too. One was passed over if it lay in another relaxed film, or if its own or a neighbour's undoing showed a gain in r²SCAN, or by that fit one of over half its depth in a hybrid. No value is the fit's. It also picked saddles to converge, where their assumed heights made a hybrid's way across seem too low or too high. A step's free energy is never taken as lower than that of either end. Where unconverged minima more than halved D in that way, the weightiest were converged too. A missed hop would make D too low, and a missed deeper site too high. A real film also has rarer and deeper sites than one cell, and other defects that trap, so fewer defects should move more slowly there. A formation energy has the Fermi level at the same method's conduction edge, with the atoms at rest, counts O from ½O₂ and H from ½H₂, and has Kumagai and Oba's correction for a charge's images, as the mean over the cell's converged structures at that charge. The level is the Fermi level at which the lowest forms that were found at the two charges tie, wherever they lie in the cell. It's counted from that edge, so one in the gap is negative. D at the edge is for the Fermi level at the conduction edge, if the proton freely becomes the cell's lowest hydride or, where that was searched, its lowest hydroxyl beside two trapped electrons, which are assumed not to move. It counts H's own three modes in each. A hydride can in fact hop, which may raise it by several decades where the (+1/−1) level is in the gap, while a lower form at −1 would lower it. In, Ga and Zn count as bonded to O within 2.65, 2.35 and 2.5 Å, and to H within 2.45, 2.2 and 2.25. A bond to O is broken or made if it passes that by 0.15 Å on both sides.", "film's_making": "The film is modelled by 6 cubic, periodic and stoichiometric cells of 168 atoms, with no surface and no hydrogen of their own. A learned potential cooled each from a melt, at 10 K/ps from 1,900 to 700 K, at no pressure. 2 more of this film's cells were dropped for beginning to crystallise. r²SCAN relaxed the cells to zero pressure, though a cube keeps a shear stress of about 1 GPa, and aged them: it put a vacancy (neutral, and +2) or a proton at each O, or a hydride beside each metal atom, relaxed, undid that and relaxed again, and kept any form that was over 0.04 eV lower with no O–O or metal–metal bond. A wider search can still find lower ones. A sputtered or ALD film isn't made so, and its structure may differ.", "known_errors": "In six cells of different compositions, r²SCAN's search went on with more starts at every O and about 70% more hops, but within its limits on which minima it pairs. That moved the barrier by at most 0.04 eV (3%), and D at 300 °C by at most 0.4 of a decade. An anneal by a learned potential, of 32 ps at up to 900 K, then led to a deeper site in two, by 0.12 and 0.18 eV (9 and 15% of the barrier, and about a decade in D), or in all six, by up to 0.5, if changes that span the cell count. In 14 cells the lowest site and the two weightiest saddles were converged again in a cell eight times as large, in r²SCAN at the lower cutoff and with no new search. The heights of 27 saddles moved by 0.12 eV (root mean square; 9% of the mean barrier), and by up to 0.3, while 1 didn't converge. None of those cells was of lowered density. Some of a site's depth in a hybrid may be a gain of the film's that r²SCAN lacks. The remaining tests were of single hops in such films. At the full cutoff and with opposite finite differences, 12 hops' r²SCAN prefactors moved by 0.08 of a decade (root mean square; 20%), but the harmonic approximation itself wasn't tested. At the same structures, 31 r²SCAN barriers differed in VASP by 0.05 eV (root mean square; 6%). Against the RPA at the same structures, 36 barriers of defects with H were on average 12% lower in r²SCAN, and 7 to 8% in HSE06 and DD-PBE0, while HISS's scattered by 12%. For 24 of bare vacancies, the root mean square difference was 5% in HSE06 and DD-PBE0, 10% in r²SCAN and 14% in HISS.", "lab_check": "For H⁺ in crystalline In₂O₃, HSE06's diffusivity at 450 °C was 6 times the measured one, within our bar of 30 times, but its activation energy was 44% (0.21 eV) too high, which misses our bar of 25%. In amorphous InGaZnO₄, HSE06's diffusivity (a geometric mean of eight cells) was off from four measured ones by a factor of 12 (from the logarithms' root mean square), within the bar of 30, being about 12 times too low at 100 °C and 19 times too high at 400. Its activation energy was 54% (0.44 eV) over the slope through those four, which misses the bar of 25%, and the other methods' were 46 to 68% over. The search was widened after the first comparison, in which HSE06 had a factor of 14 and 61%. The four are from one study, by way of a later paper's figure, of films rich in H whose ratio we took to be 1:1:1, and don't lie on one line: deuterium's slope up to 200 °C is 0.89 eV, and H's from 300 °C is 1.29. In crystalline ZnO, where we set no bar as measured slopes disagree, HSE06's diffusivity at 300 °C was about 85 times two measured ones, which traps may lower. Models of films' anneals and transistors' drift that were built on like calculations have missed their tests against measurements.", "cell": {"name": "cell 4", "atoms": "In40 Ga8 Zn24 O96", "side_Å": 13.02, "film's_density_g/cm³": 6.31, "defects_per_cm³": "5e+20"}, "search": "432 relaxations and 376 tried hops (16 of them in the last stage) gave 349 minima and 293 saddles that were kept. Of those, 7 sites and 15 tops were converged at 540 eV and kept, which in r²SCAN at 300 °C have 97% of the defect's time and 96% of the resistance. The main ones are given.", "lowest_sites": [{"site": "O 80 (In2Zn)", "hydrogen": [{"nearest_O_Å": 0.983, "next_O_Å": 1.82, "between_those_O_Å": 2.76, "nearest_O's_metals": "Zn at 2.01 Å (4 O), In at 2.11 Å (5 O)", "Bader_charge_e": 0.61}], "film's_change": {"furthest_move": "Zn by 1.11 Å", "move_over_0.5_Å": "2 Zn, 1 In and 1 O", "bonds_broken": "1 In–O and 2 Zn–O", "bonds_made": "1 In–O and 2 Zn–O"}, "over_the_lowest_eV": {"r²SCAN": 0.0, "HSE06": 0.02, "DD-PBE0": 0.02, "HISS": 0.06, "HSE06, relaxed": 0.02}, "share_of_the_defect's_time_in_r²SCAN": {"100 °C": "15%", "400 °C": "7%"}}, {"site": "O 115 (In2Zn2)", "hydrogen": [{"nearest_O_Å": 0.997, "next_O_Å": 1.74, "between_those_O_Å": 2.73, "nearest_O's_metals": "Zn at 1.96 Å (4 O), In at 2.21 Å (6 O), In at 2.62 Å (6 O)", "Bader_charge_e": 0.62}], "film's_change": {"furthest_move": "O by 0.64 Å", "move_over_0.5_Å": "1 O", "bonds_broken": "1 In–O and 1 Zn–O", "bonds_made": "1 In–O"}, "over_the_lowest_eV": {"r²SCAN": 0.0, "HSE06": 0.0, "DD-PBE0": 0.0, "HISS": 0.0, "HSE06, relaxed": 0.0}, "share_of_the_defect's_time_in_r²SCAN": {"100 °C": "3%", "400 °C": "2%"}}, {"site": "O 80 (In2Zn)", "hydrogen": [{"nearest_O_Å": 0.989, "next_O_Å": 1.82, "between_those_O_Å": 2.8, "nearest_O's_metals": "In at 2.23 Å (5 O), Zn at 2.28 Å (5 O), In at 2.28 Å (5 O)", "Bader_charge_e": 0.6}], "film's_change": {"furthest_move": "Zn by 0.90 Å", "move_over_0.5_Å": "3 Zn and 2 O", "bonds_broken": "2 In–O and 4 Zn–O", "bonds_made": "1 In–O and 4 Zn–O"}, "over_the_lowest_eV": {"r²SCAN": 0.07, "HSE06": 0.11, "DD-PBE0": 0.11, "HISS": 0.21, "HSE06, relaxed": 0.11}, "share_of_the_defect's_time_in_r²SCAN": {"100 °C": "48%", "400 °C": "51%"}}], "lowest_way_across_in_r²SCAN": {"steps": 13, "sites": "O 105 (In3), O 115 (In2Zn2), O 153 (In3Zn), O 80 (In2Zn), O 108 (In2Zn2), O 88 (In4), O 105 (In3)"}, "limiting_steps": [{"step": "the proton turns on its O", "top": "a saddle", "sites": ["In3Zn"], "H_moves_Å": 2.07, "film's_change": {"furthest_move": "O by 0.64 Å", "move_over_0.5_Å": "1 O", "bonds_broken": "1 In–O and 1 Zn–O", "bonds_made": "1 Zn–O"}, "hydrogen": [{"nearest_O_Å": 0.963, "next_O_Å": 2.12, "between_those_O_Å": 2.83, "nearest_O's_metals": "Zn at 2.14 Å (5 O), In at 2.22 Å (6 O), In at 2.22 Å (5 O)", "Bader_charge_e": 0.54}], "atoms_within_3.5_Å_of_the_moving_H_xyz": "H 0.00 0.00 0.00; O 0.00 0.71 -0.65; O 0.89 -0.06 1.92; In -1.26 -0.31 2.03; In 1.91 0.05 -1.57; Zn 0.84 2.43 0.31; In -1.91 1.72 -1.13; O 2.64 -1.16 -0.03; O 0.67 -1.35 -2.49; O -2.27 1.50 1.21; O -2.52 -1.47 0.68; In 1.50 -2.06 1.61; O 2.61 1.62 -0.37; O -0.54 -2.28 2.43; O -0.60 3.27 -0.69", "imaginary_wavenumber_cm⁻¹": 353, "over_the_lowest_site_eV": {"r²SCAN": 1.1, "HSE06": 1.12, "DD-PBE0": 1.12, "HISS": 1.15, "HSE06, relaxed": 1.11}, "prefactor_from_r²SCAN's_lowest_site_THz": {"100 °C": 7.8, "200 °C": 7.8, "300 °C": 8.0, "400 °C": 8.1}, "share_of_the_network's_resistance_in_r²SCAN": {"100 °C": "51%", "400 °C": "31%"}}, {"step": "the proton moves to another O", "top": "a saddle", "sites": ["In4", "In3"], "H_moves_Å": 2.21, "film's_change": {"furthest_move": "O by 1.28 Å", "move_over_0.5_Å": "3 O", "bonds_broken": "1 In–O", "bonds_made": "1 In–O and 1 Zn–O"}, "hydrogen": [{"nearest_O_Å": 1.176, "next_O_Å": 1.23, "between_those_O_Å": 2.33, "nearest_O's_metals": "In at 2.11 Å (6 O), In at 2.18 Å (5 O), In at 2.28 Å (6 O)", "Bader_charge_e": 0.6}], "atoms_within_3.5_Å_of_the_moving_H_xyz": "H 0.00 0.00 0.00; O 0.30 0.79 -0.82; O 0.28 -0.91 0.78; In 1.94 0.56 0.61; In -0.05 -1.05 -2.12; O -1.98 -1.11 -1.25; In -1.40 -2.17 0.53; In -0.65 2.56 -0.19; O 1.34 2.58 1.11; O -1.21 2.21 1.97; O -2.81 -0.63 1.48; O -0.12 -3.13 -1.09; O 2.39 -0.41 2.31; In 1.32 -2.19 2.24", "imaginary_wavenumber_cm⁻¹": 741, "over_the_lowest_site_eV": {"r²SCAN": 1.18, "HSE06": 1.19, "DD-PBE0": 1.2, "HISS": 1.25, "HSE06, relaxed": 1.19}, "prefactor_from_r²SCAN's_lowest_site_THz": {"100 °C": 200.0, "200 °C": 100.0, "300 °C": 64.0, "400 °C": 48.0}, "share_of_the_network's_resistance_in_r²SCAN": {"100 °C": "28%", "400 °C": "23%"}, "sets_the_barrier_in": ["r²SCAN", "HSE06", "DD-PBE0", "HISS", "HSE06, relaxed"]}, {"step": "the proton turns on its O", "top": "a saddle", "sites": ["In3"], "H_moves_Å": 2.43, "film's_change": {"furthest_move": "O by 0.62 Å", "move_over_0.5_Å": "1 O", "bonds_made": "1 Zn–O"}, "hydrogen": [{"nearest_O_Å": 0.97, "next_O_Å": 2.15, "between_those_O_Å": 3.1, "nearest_O's_metals": "In at 2.05 Å (6 O), In at 2.17 Å (5 O)", "Bader_charge_e": 0.56}], "atoms_within_3.5_Å_of_the_moving_H_xyz": "H 0.00 0.00 0.00; O 0.77 0.57 0.14; O -1.37 -1.65 -0.16; In 0.61 -1.96 -0.96; In -0.21 2.13 1.03; O 0.46 -0.30 -2.42; O 1.12 -1.82 1.25; In 2.23 -0.10 1.61; O -2.34 1.47 0.78; O -0.47 2.73 -1.22; In -3.04 -0.68 0.69; In -0.83 -2.72 1.59; O 1.81 1.96 2.24", "imaginary_wavenumber_cm⁻¹": 210, "over_the_lowest_site_eV": {"r²SCAN": 1.02, "HSE06": 0.98, "DD-PBE0": 0.99, "HISS": 0.98, "HSE06, relaxed": 0.98}, "prefactor_from_r²SCAN's_lowest_site_THz": {"100 °C": 2.0, "200 °C": 2.3, "300 °C": 2.6, "400 °C": 2.7}, "share_of_the_network's_resistance_in_r²SCAN": {"100 °C": "19%", "400 °C": "26%"}}], "long-range_barrier_eV": {"r²SCAN": 1.18, "HSE06": 1.19, "DD-PBE0": 1.2, "HISS": 1.25, "HSE06, relaxed": 1.19}, "its_range_across_methods": {"eV": 0.06, "percent_of_their_mean": 5}, "that_barrier_plus_the_lowest_site's_formation_energy_eV": {"r²SCAN": -0.31, "HSE06": -0.16, "DD-PBE0": 0.17, "HISS": 0.19, "HSE06, relaxed": -0.13}, "level_(+1/−1)_between_the_lowest_forms,_with_H⁻_alone_at_−1,_from_the_conduction_edge_eV": {"r²SCAN": 1.32, "HSE06": 1.17, "DD-PBE0": 0.85, "HISS": 0.83, "HSE06, relaxed": 1.14}, "that_level_with_the_lower_of_H⁻_and_a_hydroxyl_beside_two_trapped_electrons_eV": {"r²SCAN": 1.03, "HSE06": 0.88, "DD-PBE0": 0.56, "HISS": 0.6, "HSE06, relaxed": 0.84}, "methods_agree_on_that_one's_sign": true, "note_on_it": "In r²SCAN it rests on a shallow trap, whose electrons the band may take in a larger cell.", "diffusivity": {"100 °C": {"log10_of_D_in_cm²/s": {"r²SCAN": -17.3, "HSE06": -17.0, "DD-PBE0": -17.0, "HISS": -16.9, "HSE06, relaxed": -16.9}, "range_in_decades": 0.4, "log10_of_D_at_the_edge": "the same", "proton's_over_deuteron's_in_r²SCAN": 2.0}, "200 °C": {"log10_of_D_in_cm²/s": {"r²SCAN": -14.4, "HSE06": -14.1, "DD-PBE0": -14.1, "HISS": -13.9, "HSE06, relaxed": -14.0}, "range_in_decades": 0.4, "log10_of_D_at_the_edge": "the same", "proton's_over_deuteron's_in_r²SCAN": 1.7}, "300 °C": {"log10_of_D_in_cm²/s": {"r²SCAN": -12.4, "HSE06": -12.2, "DD-PBE0": -12.2, "HISS": -12.0, "HSE06, relaxed": -12.1}, "range_in_decades": 0.4, "log10_of_D_at_the_edge": "the same", "proton's_over_deuteron's_in_r²SCAN": 1.6}, "400 °C": {"log10_of_D_in_cm²/s": {"r²SCAN": -11.1, "HSE06": -10.9, "DD-PBE0": -10.9, "HISS": -10.7, "HSE06, relaxed": -10.8}, "range_in_decades": 0.4, "log10_of_D_at_the_edge": "the same", "proton's_over_deuteron's_in_r²SCAN": 1.5}}, "Arrhenius_fit_of_D": {"activation_energy_eV": {"r²SCAN": 1.04, "HSE06": 1.02, "DD-PBE0": 1.02, "HISS": 1.04, "HSE06, relaxed": 1.02}, "log10_of_D0_in_cm²/s": {"r²SCAN": -3.3, "HSE06": -3.2, "DD-PBE0": -3.2, "HISS": -2.9, "HSE06, relaxed": -3.2}}, "notes": ["The defect was undone at 61 minima of charge +1, and the film gained under 0.05 eV at each.", "At 1 of these sites and saddles the modes failed, or didn't suit a minimum or a saddle, so the others' stand in."], "run_times": ["rough r²SCAN relaxations of a search, in our DFT code, 3 runs (168 atoms): 29 to 60 s each on 8 vCPUs (AMD EPYC).", "rough r²SCAN searches for saddles, from guesses or nudged elastic bands, with their descents, in our DFT code, 115 runs (169 atoms): 28 to 128 s each on one H200.", "rough r²SCAN searches for saddles, from guesses or nudged elastic bands, with their descents, in our DFT code, 5 runs (169 atoms): 35 to 66 s each on one H100.", "rough r²SCAN relaxations of a search, in our DFT code, 60 runs (168 atoms): 7 to 20 s each on one H200.", "rough r²SCAN relaxations of a search, in our DFT code, 4 runs (168 atoms): 9 to 15 s each on one H100.", "rough r²SCAN searches for saddles, from guesses or nudged elastic bands, with their descents, in our DFT code, 16 runs (169 atoms): 176 to 659 s each on 8 vCPUs (AMD EPYC, Intel Xeon).", "r²SCAN relaxation and single point, in our DFT code, 7 runs (169 atoms): 12 to 19 s each on one H200.", "single points in HSE06, DD-PBE0, HISS, with the search for lower states, in our DFT code, 18 runs (169 atoms): 39 to 58 s each on one H200.", "HSE06 relaxation and single point, in our DFT code, 7 runs (169 atoms): 24 to 30 s each on one H200.", "the whole cell's rough r²SCAN force constants, by finite differences, in our DFT code, 18 runs (169 atoms): 128 to 189 s each on one H200.", "r²SCAN saddle search and single point, in our DFT code, 11 runs (169 atoms): 16 to 24 s each on one H200.", "HSE06 saddle search and single point, in our DFT code, 10 runs (169 atoms): 29 to 54 s each on one H200.", "HSE06 saddle search and single point, in our DFT code, 5 runs (169 atoms): 30 to 50 s each on one H100.", "the molecule H₂ in each method, in our DFT code (2 atoms): 44 s on one H200.", "r²SCAN saddle search and single point, in our DFT code, 4 runs (169 atoms): 220 to 305 s each on 8 vCPUs (AMD EPYC, Intel Xeon).", "single points in HSE06, DD-PBE0, HISS, with the search for lower states, in our DFT code, 4 runs (169 atoms): 45 to 55 s each on one H100.", "the whole cell's rough r²SCAN force constants, by finite differences, in our DFT code, 4 runs (169 atoms): 156 to 197 s each on one H100."]}